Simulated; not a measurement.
{"formula": "K3Bi2NpTe6", "space_group": "C2/m", "property": "Bader charges", "method": {"name": "r²SCAN+rVV10, with Bader's analysis of the density", "program": "our DFT code", "known_error": "In our tests on over 100 crystals, our DFT code's and VASP's mean charges of an element differed by 0.01 e in the median, and by about 0.3 e at most, in perchlorates, where our DFT code's match a calculation with all the electrons."}, "notes": ["A Bader charge is not an oxidation state: in a salt it's usually smaller, and in an alloy it also counts how the atoms share the space.", "Our own script averages the atoms' charges, and gives any maximum of the density on a bond between two like atoms of a non-metal or metalloid to those atoms.", "The values leave out spin–orbit coupling.", "The remaining notes are on the crystal's structure and ground state.", "A partly filled 5f shell has several states in r²SCAN, and a calculation can end in one that is up to 0.1 eV per atom above the lowest, with another gap and another ranking of the magnetic orders.", "The ground state's moments on neptunium are the spins alone, without the orbital moments that spin–orbit coupling brings. The real moments on neptunium, and their order, may be quite different, or they may vanish.", "The ground state's band edges weren't searched for again with spin–orbit coupling, so its gap with that may be too wide. The ground state's two gaps alone don't show whether spin–orbit coupling has inverted the bands.", "With moments on an open 5f shell, the gap in r²SCAN+rVV10 was typically one to two thirds of HSE06's in our tests, both without spin–orbit coupling, which may narrow them.", "With spin–orbit coupling a gap in r²SCAN+rVV10 is usually too narrow, unless the bands are inverted, so it needn't be nearer the real one than the gap without.", "r²SCAN+rVV10 can choose the wrong magnetic order, or give one to a crystal that really has none."], "values": {"mean_charges_e": {"K": 0.79, "Bi": 0.9, "Np": 1.69, "Te": -0.98}, "mean_basin_volumes_Å3": {"K": 22.6, "Bi": 26.6, "Np": 24.3, "Te": 48.9}}, "structure": {"cell": {"a": 7.882, "b": 13.651, "c": 8.569, "beta": 107.86}, "sites": [["K", "2a", 0, 0, 0], ["K", "4g", 0, 0.3331, 0], ["Bi", "4h", 0, 0.1667, 0.5], ["Np", "2d", 0, 0.5, 0.5], ["Te", "4i", 0.2366, 0, 0.7163], ["Te", "8j", 0.2398, 0.3322, 0.716]], "relaxed_in": "r²SCAN+rVV10", "starting_structure": "a calculated one from the Alexandria database"}, "ground_state": {"method": "r²SCAN+rVV10", "program": "our DFT code", "energy_above_hull_meV_per_atom": 5, "magnetic_order": "antiferromagnetic"}, "notes_on_the_results": {"notes": ["The remaining notes are on the crystal's structure and ground state.", "The spins lie 7.9 Å or more apart and hardly couple, so they would be paramagnetic at all but the lowest temperatures."]}, "run_times": {"this_property": ["Our DFT code, r²SCAN+rVV10 single point with Bader charges (24 atoms, 64 k-points, spin-polarised): 87 s on 16 vCPUs (AMD EPYC)."]}}